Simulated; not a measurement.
{"formula": "LiSrLaTeO6", "space_group": "F-43m", "property": "spin–orbit splittings at the band edges", "method": {"name": "r²SCAN with spin–orbit coupling", "program": "dft", "known_error": "In our tests on 11 semiconductors with no atom heavier than tellurium, r²SCAN's split-off energies were typically 5% under the measured ones (in Carrier and Wei, arXiv:cond-mat/0403409), while its gaps are usually too narrow, and its spin splittings have had only one test against measurement (Sakano et al., arXiv:1205.3005)."}, "notes": ["The bands, and so the gap, were made self-consistent with spin–orbit coupling, with no atom moved.", "The remaining notes are on the crystal's structure and ground state.", "The gap in r²SCAN is typically 20 to 30% too narrow, by our tests."], "values": {"r²SCAN_gap_without_the_coupling_eV": 4.19, "r²SCAN_gap_with_the_coupling_eV": 4.19, "valence_top_at": "Γ", "conduction_bottom_at": "Γ", "valence_split_off_energy_eV": 0.018, "valence_spin_splitting_meV": 0, "conduction_spin_splitting_meV": 0, "conduction_spin_splitting_coefficient_α_eV_Å": "under 0.05"}, "structure": {"cell": {"a": 7.866}, "sites": [["Li", "4a", 0, 0, 0], ["Sr", "4c", 0.25, 0.25, 0.25], ["La", "4d", 0.75, 0.75, 0.75], ["Te", "4b", 0.5, 0.5, 0.5], ["O", "24f", 0.2576, 0, 0]], "relaxed_in": "r²SCAN", "starting_structure": "a calculated one from the Alexandria database"}, "ground_state": {"method": "r²SCAN", "program": "dft", "energy_above_hull_meV_per_atom": 16, "magnetic_order": "none"}, "notes_on_the_results": {"notes": ["Without the coupling, the valence edge at Γ is a threefold level. With it, the edge there is fourfold, counting spins, and a twofold level lies 18 meV lower, which is the split-off energy.", "Without the coupling, the conduction edge isn't a threefold level that lies clear of the other bands, so it gets no split-off energy.", "Spins at the valence edge: the band's two branches lie within 1 meV of each other. At Γ the level is fourfold, or nearly, so no one linear coefficient describes it.", "Spins at the conduction edge: the band's two branches lie within 1 meV of each other. Near Γ they have no splitting that is linear in k, or one with a coefficient under 0.05 eV Å."]}, "run_times": {"this_property": ["r²SCAN+SOC single point with band energies (10 atoms, 4×4×4 k-mesh, with a search for the band edges over many further k-points): 10 s on 16 vCPUs (Intel Xeon)."]}}